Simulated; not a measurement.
{"formula": "K2BaCd2Te4", "space_group": "C2/m", "property": "band gap", "method": {"name": "HSE06, without phonons or spin–orbit coupling, but for the values that name the coupling", "program": "dft", "known_error": "In our tests on 150 semiconductors to which it gave 1 to 4 eV, HSE06 missed the measured gap by 0.3 eV on average, and was up to about 1 eV too narrow in ionic ones."}, "notes": ["HSE06's band edges were sought on its k-mesh, at points where the ground state's bands lie at or near their edges, and where its own levels pointed to a narrower gap. So a place that symmetry doesn't fix is usually taken from those bands, and is only rough.", "The change that spin–orbit coupling makes to the gap is from HSE06 made self-consistent with it.", "In our tests on 16 gaps under 4 eV, HSE06 with the coupling was 0.2 eV narrower than measured on average, and it can be 1 eV narrower in an ionic crystal.", "Coordinates of k are in the reciprocal axes of the conventional cell."], "structure": {"cell": {"a": 17.787, "b": 4.653, "c": 8.749, "beta": 111.1}, "sites": [["K", "4i", 0.1215, 0, 0.552], ["Ba", "2a", 0, 0, 0], ["Cd", "4i", 0.3263, 0, 0.0162], ["Te", "4i", 0.2138, 0, 0.1981], ["Te", "4i", 0.4765, 0, 0.2642]], "relaxed_in": "r²SCAN+rVV10", "starting_structure": "a calculated one from the Alexandria database"}, "values": {"band_gap_eV": 1.94, "gap_type": "indirect", "valence_top_at": "near k = (1, 0.14, 0)", "conduction_bottom_at": "Γ", "least_direct_gap_eV": 2.06, "least_direct_gap_at": "Γ", "band_gap_with_spin_orbit_eV": 1.82, "least_direct_gap_with_spin_orbit_eV": 1.86}, "ground_state": {"method": "r²SCAN+rVV10", "program": "dft", "energy_above_hull_meV_per_atom": 22, "band_gap_eV": 1.55, "band_gap_with_spin_orbit_eV": 1.46, "magnetic_order": "none"}, "run_times": {"this_property": ["HSE06 single point with band energies, 2 runs (9 atoms): 17 s (15 k-points, bands at 2 k-points) and 58 s (36 k-points, bands at 5 k-points) on 16 vCPUs (Intel Xeon).", "HSE06+SOC single point with band energies (9 atoms, 15 k-points, bands at 2 k-points): 52 s on 16 vCPUs (AMD EPYC).", "Together these used 34 vCPU-minutes."]}}